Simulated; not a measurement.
{"formula": "TlSbP2S6", "space_group": "P2_1", "property": "Mössbauer parameters", "of": {"nucleus": "121Sb"}, "method": {"name": "r²SCAN+rVV10", "program": "dft", "known_error": "In our tests its isomer shifts missed 16 measured ones by 0.5 mm/s on average, and its quadrupole couplings missed 83 measured ones of various elements, three of them Sb's, by 10% in the median."}, "notes": ["The parameters are for atoms at rest. Velocities are for the γ ray of 37.13 keV. The coupling is eQVzz, for the ground level's tabulated quadrupole moment Q of −543 mb (Stone, IAEA, INDC(NDS)-0833, 2021).", "The isomer shift is against InSb, from the density at the nucleus by a straight line that is fitted to the measured shifts of 16 sites. In our tests that line put InSb itself at +0.47 mm/s, and not at zero. How well it ranks similar crystals hasn't been tested.", "Spin–orbit coupling is left out, which can move the gradients at and beside Tl and Sb. In our tests it moved some heavy elements' by next to nothing, and Bi's in Bi₂Se₃ by over half.", "The remaining notes are on the crystal's structure and ground state.", "The gap in r²SCAN+rVV10 is typically 20 to 30% too narrow, by our tests."], "structure": {"cell": {"a": 6.592, "b": 7.667, "c": 9.597, "beta": 91.13}, "sites": [["Tl", "2a", 0.1898, 0, 0.006], ["Sb", "2a", 0.3159, 0.7119, 0.4834], ["P", "2a", 0.1939, 0.2917, 0.3259], ["P", "2a", 0.3002, 0.5106, 0.1916], ["S", "2a", 0.0707, 0.7062, 0.7529], ["S", "2a", 0.0897, 0.6964, 0.2291], ["S", "2a", 0.1683, 0.4069, 0.5206], ["S", "2a", 0.3309, 0.4247, 0.0003], ["S", "2a", 0.4123, 0.1014, 0.3245], ["S", "2a", 0.441, 0.0863, 0.6991]], "relaxed_in": "r²SCAN+rVV10", "starting_structure": "a calculated one from the Materials Project"}, "values": {"sites": {"Sb": {"isomer_shift_mm_per_s": -6.72, "quadrupole_coupling_mm_per_s": 6.25, "Vzz_1e21_V_per_m2": -14.3, "asymmetry": 0.16, "Vzz_axis": "at 45° to its shortest bond (to S)"}}}, "ground_state": {"method": "r²SCAN+rVV10", "program": "dft", "energy_above_hull_meV_per_atom": 0, "magnetic_order": "none"}, "notes_on_the_results": {"notes": ["By Löwdin's projections, Sb's valence shell holds 1.89 s and 2.28 p electrons, of which the p orbital along the axis of Vzz holds 0.85 electrons, and the two across it 0.72 each on average. These counts move charge from anions to cations, so they compare only between sites with like neighbours, and to about 0.03 electron. In our tests an imbalance of under 0.2 electron followed the gradient poorly. In a few test crystals an s electron was worth about −19 mm/s of shift, and a p electron +1."]}, "run_times": {"this_property": ["r²SCAN+rVV10 single point with electric field gradients (20 atoms, 80 k-points): 18 s on 16 vCPUs (AMD EPYC).", "r²SCAN+rVV10 single point (20 atoms, 80 k-points): 23 s on 16 vCPUs (AMD EPYC).", "Together these used 11 vCPU-minutes."]}}